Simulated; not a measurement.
{"formula": "Cr2PtN", "space_group": "Pmmn", "property": "Bader charges", "method": {"name": "r²SCAN, with Bader's analysis of the density", "program": "our DFT code", "known_error": "In our tests on over 100 crystals, our DFT code's and VASP's mean charges of an element differed by 0.01 e in the median, and by about 0.3 e at most, in perchlorates, where our DFT code's match a calculation with all the electrons."}, "notes": ["Sites are numbered by element in the order of the structure's list, and are given only where an element's atoms differ by 0.05 e or more.", "A Bader charge is not an oxidation state: in a salt it's usually smaller, and in an alloy it also counts how the atoms share the space.", "Our own script averages the atoms' charges, and gives any maximum of the density on a bond between two like atoms of a non-metal or metalloid to those atoms.", "Electrons between the atoms, as in an electride, count as an atom's unless the density has a maximum there.", "The values leave out spin–orbit coupling.", "The remaining notes are on the crystal's structure and ground state.", "r²SCAN can give a metal moments that are too large, or that the real one lacks, and can choose the wrong order."], "values": {"mean_charges_e": {"Cr": 1.18, "Pt": -0.79, "N": -1.58}, "charges_of_unlike_sites_e": {"Cr1": 1.25, "Cr2": 1.12}, "mean_basin_volumes_Å3": {"Cr": 9.3, "Pt": 19.0, "N": 9.3}}, "structure": {"origin_choice": 2, "cell": {"a": 2.827, "b": 4.028, "c": 8.235}, "sites": [["Cr", "2a", 0.25, 0.25, 0.0939], ["Cr", "2a", 0.25, 0.25, 0.7465], ["Pt", "2a", 0.25, 0.25, 0.4105], ["N", "2b", 0.25, 0.75, 0.0809]], "relaxed_in": "r²SCAN", "starting_structure": "a calculated one from the Alexandria database"}, "ground_state": {"method": "r²SCAN", "program": "our DFT code", "energy_above_hull_meV_per_atom": 174, "magnetic_order": "antiferromagnetic"}, "notes_on_the_results": {"notes": ["The remaining notes are on the crystal's structure and ground state.", "The crystal's relaxation began in space group P2_1/m with 8 atoms in the primitive cell, and ended within 0.03 Å of the higher symmetry of space group Pmmn."]}, "run_times": {"this_property": ["Our DFT code, r²SCAN single point with Bader charges (16 atoms, 432 k-points, spin-polarised): 58 s on 16 vCPUs (AMD EPYC)."]}}